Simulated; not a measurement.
{"capacitor": "A film of wurtzite AlN (0001), 8 cation planes thick, at the polar bulk's lattice, between SrO-ended SrVO₃(001) electrodes", "model": "It's a periodic stack at 0 K, which starts as one domain with abrupt, coherent interfaces, though the search may move their outermost anions. One slab of the electrode joins the film's top to the next image's bottom, which shorts the capacitor. The cell's area is 74.9 Å², each plane has 9 of the film's cations, and the electrodes are strained onto it. Unless a change is named, the film starts stoichiometric, in whole bilayers. Polarisation is counted from the flat, layered form's, so it points to the metal-polar face.", "method": "Plane-wave PAW DFT in VASP 6.6.1 at 520 eV, with 3 irreducible k-points, Gaussian smearing of 0.15 eV and no spin. For each face the learned potential PET-MAD proposed structures, from a basin-hopping search of the registry and the outermost atoms' places, at one orientation of the electrode. Where it found several low ones, they were ranked by three DFT steps each, in a film of 6 cation planes whose middle was held as in the bulk. The whole stack's atoms and its third cell vector were then relaxed in r²SCAN+rVV10, with PET-MAD proposing the steps. Every other method is a single point on that structure. A barrier is the distance from the Fermi level to the film's band edge, extrapolated to its outermost cations along the straight line of the electrostatic potential at its middle's atoms, whose slope is the field. In a polar (001) fluorite that line is fitted with a tail from each face, which falls to 31% a plane, so its field is the one that the middle would have without the faces' distortions. r²SCAN+rVV10's edges are those of a crystal that repeats the film's middle, on a Γ-centred mesh and without spin–orbit coupling. Each other method's edges are those, moved by its difference from r²SCAN+rVV10 in the bulk. r²SCAN+rVV10, PBEsol, LDA and RPBE, whose gaps are too small, are each self-consistent in the whole stack. The values with HSE06's edges keep r²SCAN+rVV10's potential and Fermi level in the stack. The polarisation is the Berry phase of the crystal that repeats the middle, and the displacement field adds the electrons' response to the film's field, by PBEsol's optical permittivity. A layer's offset is null where it lacks a fifth or more of the bulk's anions. A contact is a pair within 1.2 times the sum of its covalent radii, and isn't a bond where anions lie between two metals.", "known_errors": "These ideal interfaces miss our marks against measured ones, which are rough, oxidised and full of defects. Our 52 barriers with HSE06's edges are a mean of 0.6 eV (28%) off, counting three that we couldn't calculate as wholly wrong, and their changes between electrodes 0.47 eV (94%), with 71% of signs right. In GaN the Fermi level always came out too near the valence band, by up to 1.2 eV. In our own tests, HSE06 in the whole stack differed from its edges alone by a mean of 0.15 eV, and by up to 0.7 (25%). An electrode twice as thick moved two stacks' barriers by up to 0.07 eV (3%), and Quantum ESPRESSO matched VASP's PBEsol barriers to a mean of 0.01 eV (under 1%). The barriers' changes on switching also miss our mark. Eight are a mean of 0.7 eV (130%) from measured ones, which is worse than guessing no change. SrRuO₃'s screening length on BaTiO₃ is 2.1 and 3.4 times two measured ones. An electrode twice as thick moved two stacks' changes by 0.05 eV (14 and 10%). Faces of nearly the same energy can have very different barriers, and the search can miss a lower one. Between HfO₂, Hf₀.₅Zr₀.₅O₂ and ZrO₂ on one electrode, beyond the usual shift between those films, 30% of the barriers differed by over 0.25 eV (14% of their mean), and the worst by 2.5 eV, which can reverse the change on switching. So such a difference may come from the face that was found, and not from the film or electrode.", "numerical_checks": "The relaxation took 14 DFT points, and left a largest force of 0.047 eV/Å. A single point with spin ended with moments of up to 1.53 µB, on V, and an energy 2.466 eV a cell lower. A finer k-mesh moves PBEsol's barriers by up to 0.014 eV (0.3% of its gap), and the voltage across the film from -3.985 to -4.011 V (by 1%). Spin moves r²SCAN+rVV10's barriers by up to 0.205 eV (4.2% of its gap), and the voltage across the film from -4.421 to -4.618 V (by 4%).", "doubts": ["Some of these results are doubtful; see the notes after them."], "the_film's_bulk": {"lattice": "stress-free", "atoms_in_its_cell": 4, "that_cell's_r²SCAN+rVV10_edges_A": [3.101, 3.101, 4.968], "angles_deg": [90.0, 90.0, 120.0], "gaps_eV": {"r²SCAN+rVV10": 4.93, "PBEsol": 4.22, "LDA": 4.32, "RPBE": 4.34, "TASK": 6.01, "HSE06": 5.67}, "the_polar_phase's_r²SCAN+rVV10_polarisation_across_the_film_uC_per_cm2": 135.2, "its_PBEsol_optical_permittivity": 4.7}, "the_electrodes": {"crystal": "cubic perovskite SrVO₃", "face": "SrO-ended SrVO₃(001)", "r²SCAN+rVV10_bulk_a_b_c_A": [3.82, 3.82, 3.82], "principal_strains_to_fit_the_film_percent": [3.3, -0.6], "atomic_planes": 7, "atoms_in_its_first_plane": {"O": 5, "Sr": 5}}, "on_switching": {"about": "The downward state is the upward one inverted. Each polarity has its own lowest interfaces, so these include any change in their bonding or registry, which a real electrode may not follow. The effective screening length is ε₀ times the barrier's change over the displacement field's, and is negative where that bonding outweighs the imperfect screening.", "either_electrode": {"electron_barrier_with_the_polarisation_pointing_away_less_towards_it_eV": {"r²SCAN+rVV10": 4.42, "PBEsol": 3.99, "LDA": 4.05, "RPBE": 4.06, "the_methods_agree_in_sign": "yes", "PBEsol_on_a_finer_k-mesh": 4.01, "r²SCAN+rVV10_with_spin": 4.62}, "r²SCAN+rVV10_effective_screening_length_A": 0.18}}, "polarised_upwards": {"outcome": "It stays polar, with 88% of the bulk's polarisation across its middle.", "between_the_outermost_cation_planes_A": 17.05, "barriers_at_the_bottom_and_top_eV": {"HSE06's edges on r²SCAN+rVV10's line-up": {"for_electrons": [4.69, 0.27], "for_holes": [0.82, 5.24]}, "r²SCAN+rVV10": {"for_electrons": [4.59, 0.17], "for_holes": [0.17, 4.59]}, "PBEsol": {"for_electrons": [3.96, -0.02], "for_holes": [0.09, 4.08]}, "LDA": {"for_electrons": [4.1, 0.05], "for_holes": [0.06, 4.11]}, "RPBE": {"for_electrons": [4.07, 0.02], "for_holes": [0.1, 4.16]}, "PBEsol_on_a_finer_k-mesh": {"for_electrons": [3.98, -0.03], "for_holes": [0.08, 4.09]}, "r²SCAN+rVV10_with_spin": {"for_electrons": [4.59, -0.03], "for_holes": [0.18, 4.8]}}, "upward_field_in_the_film_MV_per_cm": {"r²SCAN+rVV10": -25.9, "PBEsol": -23.4, "LDA": -23.7, "RPBE": -23.8}, "r²SCAN+rVV10_in_the_middle": {"upward_polarisation_of_its_structure_at_no_field_uC_per_cm2": 119.3, "upward_displacement_field_uC_per_cm2": 108.6, "strain_across_the_film_percent": -1.4}, "r²SCAN+rVV10_cation_planes_from_the_bottom": {"height_A": [0.0, 2.44, 4.89, 7.34, 9.79, 12.24, 14.69, 17.05], "cations'_offset_above_their_layer's_anions_A": [0.83, 0.5, 0.5, 0.5, 0.5, 0.5, 0.51, 0.44], "that_offset_in_the_bulk_A": [0.59, 0.59, 0.59, 0.59, 0.59, 0.59, 0.59, 0.59], "states_at_the_Fermi_level_per_eV_and_cation": [8.6e-05, 2.5e-05, 7.2e-06, 2e-05, 0.00018, 0.00084, 0.0086, 0.081], "cations'_mean_Bader_charge_e": [2.39, 2.4, 2.4, 2.4, 2.4, 2.4, 2.4, 2.31]}, "r²SCAN+rVV10_interfaces": {"bottom": {"outermost_cations_to_the_electrode's_first_plane_A": 2.97, "that_plane's_buckling_A": 0.55, "outermost_non-metals'_heights_beyond_those_cations_A": {"N": [0.48, 0.49, 0.55, 0.57, 0.57, 0.58, 0.58, 0.6, 3.07]}, "this_face_has_reacted": "The electrode took 1 of the film's N in each cell, against 9 of its cations in a plane.", "anions_that_changed_places": "In each cell, 1 of the electrode's O changed places with the film's N. The distance to the electrode, its buckling and its charge count each where it now lies, and the other values where it came from.", "Bader_charge_of_the_electrode's_nearer_half_e_per_nm2": 2.99, "outermost_non-metals'_mean_Bader_charges_e": {"N": -2.19}, "search": "PET-MAD relaxed 192 structures, and DFT tried 2. In J/m² over the chosen one they had 0.00, 0.34 in r²SCAN+rVV10, roughly, and 0.00, 0.26 on PET-MAD."}, "top": {"outermost_cations_to_the_electrode's_first_plane_A": 2.43, "that_plane's_buckling_A": 1.01, "outermost_non-metals'_heights_beyond_those_cations_A": {"N": [-0.6, -0.59, -0.56, -0.51, -0.4, -0.38, -0.36, -0.35, -0.21]}, "contacts_from_the_film_to_the_electrode": [{"pair": "Al–O", "per_nm2": 6.7, "shortest_and_mean_A": [1.74, 1.75]}, {"pair": "Al–Sr", "per_nm2": 20.0, "shortest_and_mean_A": [3.04, 3.43]}], "Bader_charge_of_the_electrode's_nearer_half_e_per_nm2": -3.35, "outermost_non-metals'_mean_Bader_charges_e": {"N": -2.41}, "search": "PET-MAD relaxed 192 structures, and DFT tried 2. In J/m² over the chosen one they had 0.00, 0.02 in r²SCAN+rVV10, roughly, and 0.00, 0.06 on PET-MAD."}}, "r²SCAN+rVV10_structure": {"formula": "N72Al72O50Sr20V15", "cell_A": [[0.0, 5.371, 0.0], [-13.953, 2.685, 0.0], [-6.261, 1.378, 34.194]], "only_these_atoms_are_printed": "those from 0.7 Å inside the outermost cations' planes to 3.7 Å outside"}}, "notes_on_the_results": {"doubts": ["In this stack, the bottom electrode's plane 1, counted from the film, rearranged, with atoms 0.9 Å (rms) from its crystal's sites.", "In this stack, the top electrode's plane 1, counted from the film, rearranged, with atoms 0.5 Å (rms) from its crystal's sites.", "In this stack, the bottom face reacted in the search and isn't abrupt, as the electrode took 1 of the film's N in each cell, against 9 of its cations in a plane.", "In this stack, spin moves r²SCAN+rVV10's barriers by up to 0.205 eV (4.2% of its gap), and the voltage across the film from -4.421 to -4.618 V (by 4%).", "In this stack, in r²SCAN+rVV10 a band edge at a face is within 0.3 eV of the Fermi level or past it, so carriers may spill into the film and screen it more than they would with the true gap."]}, "run_times": ["r²SCAN+rVV10 relaxation of the film's bulk crystal in VASP (4 atoms): 126 s on 32 vCPUs (AMD EPYC).", "r²SCAN+rVV10, PBEsol, LDA, RPBE, TASK band edges of the film's bulk crystal in VASP (4 atoms): 22 s on 32 vCPUs (AMD EPYC).", "HSE06 band edges of the film's bulk crystal in VASP (4 atoms): 49 s on 32 vCPUs (AMD EPYC).", "r²SCAN+rVV10 Berry phases and PBEsol optical permittivity of the film's bulk crystal in VASP (4 atoms): 206 s on 32 vCPUs (Intel Xeon).", "r²SCAN+rVV10 relaxation of an electrode's bulk crystal in VASP (5 atoms): 609 s on 16 vCPUs (AMD EPYC).", "search for an interface's structure with the learned potential PET-MAD, 2 runs (157 atoms): 1,081 to 1,184 s each on 32 vCPUs (AMD EPYC).", "first relaxation of a capacitor with the learned potential PET-MAD, 4 runs (193 to 229 atoms): 20 to 44 s each on 8 vCPUs (AMD EPYC, Intel Xeon).", "r²SCAN+rVV10 relaxation of a capacitor in VASP, with steps from PET-MAD, 5 runs (193 to 229 atoms): 4,260 to 12,240 s each on 32 vCPUs (AMD EPYC, Intel Xeon).", "r²SCAN+rVV10 single point of a capacitor in VASP, with Bader charges by critic2 (229 atoms): 2,852 s on 32 vCPUs (Intel Xeon).", "PBEsol, LDA, RPBE single points of a capacitor in VASP (229 atoms): 2,547 s on 32 vCPUs (Intel Xeon).", "PBEsol single point of a capacitor in VASP (229 atoms): 2,060 s on 32 vCPUs (Intel Xeon).", "r²SCAN+rVV10 single point of a capacitor with spin in VASP (229 atoms): 5,501 s on 32 vCPUs (Intel Xeon).", "single points of a capacitor in VASP, with no result: 2,900 s on 32 vCPUs (AMD EPYC).", "r²SCAN+rVV10 band edges and Berry phase of a crystal that repeats the film's middle in VASP (4 atoms): 119 s on 32 vCPUs (AMD EPYC)."]}